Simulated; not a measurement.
{"formula": "Rb3FeS3", "space_group": "P2_1/c", "property": "electronic permittivity and Born charges", "method": {"name": "HSE06 perturbation theory, with the ions held, on the structure from r²SCAN+rVV10, in its magnetic order", "program": "dft", "known_error": "In our tests of HSE06 on 15 magnetic insulators, beside four in which it gave no value or didn't finish, the electronic permittivity was typically 6% from the measured one, and no crystal's mean error was much over 10%, except in two compounds of Eu, whose values were 20 and 51% too high."}, "notes": ["The indices and the reflectance, at normal incidence, hold well below the gap and above the vibrations, and the polarisability is by Clausius and Mossotti's relation. A single permittivity is a mean over directions, and the single index and the reflectance follow from the mean electronic permittivity. The principal indices are listed lowest first, and the birefringence is their spread.", "Tensors have x along a and y in the plane of a and b, and a Born tensor is that of the atom at its site's listed position, with a row for each direction of the field. An element's sites are numbered in the structure's order.", "The structure's stability wasn't tested in HSE06.", "The remaining notes are on the crystal's structure and ground state.", "Without a U, the gap in r²SCAN+rVV10 of a compound with moments on an open d shell can be several times too narrow.", "r²SCAN+rVV10 can choose the wrong magnetic order, or give one to a crystal that really has none."], "structure": {"cell": {"a": 7.924, "b": 12.754, "c": 10.262, "beta": 127.07}, "sites": [["Rb", "4e", 0.1121, 0.1349, 0.4853], ["Rb", "4e", 0.1441, 0.0758, 0.8886], ["Rb", "4e", 0.3725, 0.6874, 0.578], ["Fe", "4e", 0.4379, 0.0557, 0.3491], ["S", "4e", 0.1509, 0.1602, 0.196], ["S", "4e", 0.3603, 0.6096, 0.883], ["S", "4e", 0.3815, 0.5531, 0.2553]], "relaxed_in": "r²SCAN+rVV10", "starting_structure": "a calculated one from the Materials Project"}, "values": {"electronic_permittivity": 3.69, "refractive_index": 1.92, "principal_refractive_indices": [1.872, 1.899, 1.993], "birefringence": 0.121, "reflectance_below_the_gap": 0.1, "electronic_polarisability_Å3_per_formula_unit": 23.4, "electronic_permittivity_tensor": [[3.77, 0, -0.18], [0, 3.5, 0], [-0.18, 0, 3.81]], "born_charges_e": [{"site": "Rb1", "mean": 1.13, "tensor": [[1.31, -0.06, 0.13], [-0.17, 1.09, 0.07], [-0.03, 0.1, 1.0]]}, {"site": "Rb2", "mean": 1.23, "tensor": [[1.23, 0.04, -0.03], [0.09, 1.02, 0.03], [0.07, 0.23, 1.43]]}, {"site": "Rb3", "mean": 1.27, "tensor": [[1.1, 0.17, -0.06], [0.26, 1.43, -0.05], [-0.02, -0.11, 1.26]]}, {"site": "Fe", "mean": 1.91, "tensor": [[2.09, -0.13, -0.35], [-0.2, 1.58, -0.67], [-0.36, -0.58, 2.08]]}, {"site": "S1", "mean": -1.96, "tensor": [[-1.87, 0.4, -0.46], [0.59, -1.99, 0.61], [-0.56, 0.59, -2.03]]}, {"site": "S2", "mean": -1.61, "tensor": [[-1.0, 0.39, 0.16], [0.39, -1.8, 0.03], [0.12, 0.15, -2.04]]}, {"site": "S3", "mean": -1.97, "tensor": [[-2.87, -0.09, 0.61], [0.04, -1.33, -0.04], [0.78, 0.12, -1.71]]}]}, "ground_state": {"method": "r²SCAN+rVV10", "program": "dft", "energy_above_hull_meV_per_atom": 0, "magnetic_order": "antiferromagnetic"}, "run_times": {"this_property": ["HSE06 single point (56 atoms, 4 k-points, spin-polarised): 2.0 min on 16 vCPUs (AMD EPYC).", "HSE06 DFPT permittivity and Born charges with their ground state (56 atoms, 4 k-points, further k-points of its own for the field's response, spin-polarised): 24 min on 32 vCPUs (AMD EPYC).", "Together these used 13 vCPU-hours."]}}